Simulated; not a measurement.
{"formula": "La2O3", "space_group": "Ia-3", "property": "relaxed structure and ground state", "method": {"name": "BLYP", "program": "dft", "in_general": "The crystal is relaxed with density functional theory in a plane-wave PAW code, using BLYP, a GGA functional, with spin. DFT starts from a learned potential's guess (PET-MAD or PET-OMat) where that lies near the starting structure, and from the starting structure too where the guess goes far. A few collinear magnetic orders are tried wherever a moment survives, and the relaxation keeps the starting symmetry unless such an order lowers it. All this is at 0 K, for perfectly ordered crystals, without zero-point energy, spin–orbit coupling, a Hubbard U or long-range dispersion forces."}, "values": {"volume_Å3_per_atom": 19.21, "density_g_per_cm3": 5.63, "formation_energy_eV_per_atom": -3.597, "band_gap_eV": 3.54, "least_direct_gap_eV": 3.69, "magnetic_order": "none"}, "structure": {"cell": {"a": 11.54}, "sites": [["La", "8a", 0, 0, 0], ["La", "24d", 0.2789, 0, 0.25], ["O", "48e", 0.1014, 0.1395, 0.6289]], "relaxed_in": "BLYP", "starting_structure": "a calculated one from the Materials Project", "before_relaxation": {"space_group": "Ia-3", "cell": {"a": 11.36}, "sites": [["La", "8a", 0, 0, 0], ["La", "24d", 0.2785, 0, 0.25], ["O", "48e", 0.1021, 0.1395, 0.6283]]}}, "measured": ["Measured at an unlisted temperature: a = 11.420 Å (Bommer, Zeitschrift für anorganische und allgemeine Chemie 241, 273, 1939; COD 1537842). Cells that old were often given in kX units, and so may be 0.2% too short. The relaxed volume is 3.2% larger. Only the cell is compared, since that entry's coordinates are uncertain."], "notes_on_the_results": {"notes": ["Relaxed La₂O₃: space group Ia-3, 40 atoms in the primitive cell, 19.21 Å³ per atom, 5.63 g/cm³", "Neighbours: La1 has 6 O at 2.48 Å [LaO₆ octahedron, angles 79 to 101°]. La2 has 6 O (2 at 2.45, 2 at 2.46 and 2 at 2.54 Å). O has 4 La at 2.45 to 2.54 Å. The shortest La–La distance is 3.85 Å.", "Formation energy: −3.597 eV per atom, from double hcp La (space group P6_3/mmc) and O₂ molecules.", "Magnetism: no moments survive from a start with parallel spins.", "Band gap (BLYP): 3.54 eV, indirect, from H to Γ. The least direct gap is 3.69 eV, at Γ."]}, "run_times": {"this_calculation": ["The learned potential PET-MAD, first guess at the structure, which DFT may not use (40 atoms): 15 s on 4 vCPUs (AMD EPYC).", "BLYP single point, 2 runs (40 atoms): 48 s (4×4×4 k-mesh) and 60 s (3×3×3 k-mesh, spin-polarised) on 4 vCPUs (Intel Xeon).", "BLYP relaxation (40 atoms, 3×3×3 k-mesh, 6 steps): 10 s on 16 vCPUs (AMD EPYC).", "BLYP single point with band energies, 3 runs (40 atoms, 3×3×3 k-mesh): from 12 s (bands at 14 k-points) to 42 s (bands at 25 k-points) on 16 vCPUs, summing to 67 s.", "Together these used 29 vCPU-minutes."]}}